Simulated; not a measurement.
{"formula": "C9H9BN6O3", "space_group": "P6_3/m", "property": "orbital make-up of the electronic states", "method": {"name": "r²SCAN+rVV10, with Löwdin's projections of the states", "program": "our DFT code", "known_error": "In our tests on 61 crystals, our DFT code and VASP agreed within 0.05 eV on a centre and 1 point on a share nine times in ten, but another choice of orbitals often changes a share by 10 to 60% of itself, and typically moves a centre by 0.1 eV, or by 0.3 for an early metal's d and 0.7 for a metal's p."}, "notes": ["Our DFT code projects the states on free atoms' orbitals, made orthogonal by Löwdin's method, and our own script averages over energy, so counts and shares are approximate.", "A shell's centre is the mean energy of the middle 80% of its filled states, over all its element's atoms, and its marks are the means around their 10% and 90% points. Its count includes its share of the bonds, so a formally empty shell has one too.", "Energies are from the valence-band top, and states are counted down to −12 eV. A shell may have gaps between its marks, so its centre is a mean and needn't be a level. Weight in a distant band can pull a mark far out, and the centre too.", "The shares of the highest filled and the lowest empty state are means over any states that are degenerate with them. Those within 0.3 eV can differ, since a flatter band nearby can outweigh that state.", "The rest of the states lies in shells that aren't named, such as most elements' outer s, or in no orbital, as between the atoms.", "The remaining notes are on the crystal's structure and ground state.", "A measured crystal that otherwise matches it is reported with a distortion to a lower symmetry, which the calculated one lacks.", "In a crystal of molecules, the gap in r²SCAN+rVV10 was typically 35 to 45% narrower than by G₀W₀ in our tests."], "caution": "Some of these results are doubtful; see the notes after them.", "values": {"filled_shells": {"C 2p": {"electrons_per_atom": 2.6, "centre_eV": -5.47, "lower_mark_eV": -10.5, "upper_mark_eV": -0.5}, "H 1s": {"electrons_per_atom": 0.6, "centre_eV": -6.94, "lower_mark_eV": -10.7, "upper_mark_eV": -5.0}, "B 2p": {"electrons_per_atom": 1.1, "centre_eV": -5.48, "lower_mark_eV": -7.9, "upper_mark_eV": -3.8}, "O 2p": {"electrons_per_atom": 5.0, "centre_eV": -3.98, "lower_mark_eV": -8.1, "upper_mark_eV": -1.9}, "N 2p": {"electrons_per_atom": 3.4, "centre_eV": -5.47, "lower_mark_eV": -11.0, "upper_mark_eV": -1.7}}, "shares_within_0.3_eV_of_the_valence_band_top_percent": {"C 2p": 74, "N 2p": 25, "O 2p": 1, "the rest": 1}, "shares_within_0.3_eV_of_the_conduction_band_bottom_percent": {"C 2p": 66, "N 2p": 29, "the rest": 5}, "shares_of_the_highest_filled_state_percent": {"C 2p": 72, "N 2p": 26, "O 2p": 1, "the rest": 1}, "shares_of_the_lowest_empty_state_percent": {"C 2p": 68, "N 2p": 27, "the rest": 5}}, "structure": {"cell": {"a": 10.037, "c": 6.119}, "sites": [["C", "6h", 0.2988, 0.1072, 0.25], ["C", "6h", 0.367, 0.2636, 0.25], ["C", "6h", 0.5386, 0.1866, 0.25], ["H", "6h", 0.0191, 0.6757, 0.25], ["H", "6h", 0.1411, 0.4644, 0.25], ["H", "6h", 0.1776, 0.0234, 0.25], ["B", "2c", "1/3", "2/3", 0.25], ["O", "6h", 0.2543, 0.5094, 0.25], ["N", "6h", 0.4063, 0.0595, 0.25], ["N", "6h", 0.5233, 0.3151, 0.25]], "relaxed_in": "r²SCAN+rVV10", "starting_structure": "a measured one from the Crystallography Open Database"}, "ground_state": {"method": "r²SCAN+rVV10", "program": "our DFT code", "energy_above_hull_meV_per_atom": 195, "magnetic_order": "none"}, "notes_on_the_results": {"notes": ["What a shell has below the lowest energy that is counted, as in the 2s bands of N, O and F, is left out, so its count can be short. That limit may run through a band here, so the marks and centres of C 2p, H 1s and N 2p may depend on it.", "The remaining notes are on the crystal's structure and ground state.", "Its volume ends 5% smaller than in the measured structure from which it began. The calculation leaves out thermal and zero-point expansion.", "The crystal's relaxation began in space group P-3 with 56 atoms in the primitive cell, and ended within 0.03 Å of the higher symmetry of space group P6_3/m."]}, "run_times": {"this_property": ["Our DFT code, r²SCAN+rVV10 single point with density of states (56 atoms, 36 k-points, 441-point k-mesh for the density of states): 52 s on 16 vCPUs (AMD EPYC)."]}}